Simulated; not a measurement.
{"formula": "Ba3Hf2VO9", "space_group": "C2/m", "property": "orbital make-up of the electronic states", "method": {"name": "r²SCAN+U (U = 1 eV on V), with Löwdin's projections of the states", "program": "our DFT code", "known_error": "In our tests on eleven compounds of Cr to Ni, VASP's U, which acts on other orbitals than our DFT code's, gave the d states 1 to 9 points more of the valence edge, in one made the lowest empty state another band's, and moved the d states' centre up by up to 0.4 eV and the anion's p down by up to 0.6 in the five where those were compared, while another choice of orbitals often changes a share by 10 to 60% of itself."}, "notes": ["Our DFT code projects the states on free atoms' orbitals, made orthogonal by Löwdin's method, and our own script averages over energy, so counts and shares are approximate.", "A shell's centre is the mean energy of the middle 80% of its filled states, over all its element's atoms, and its marks are the means around their 10% and 90% points. Its count includes its share of the bonds, so a formally empty shell has one too.", "What a shell has below the lowest energy that is counted, as in the 2s bands of N, O and F, is left out, so its count can be short.", "Energies are from the valence-band top, and states are counted down to −12 eV, or −17 for Ba 5p. A shell may have gaps between its marks, so its centre is a mean and needn't be a level. Weight in a distant band can pull a mark far out, and the centre too.", "The U lowers the filled states of the shell that it acts on and raises the empty ones, so these figures depend on its size.", "The shares of the highest filled and the lowest empty state are means over any states that are degenerate with them. Those within 0.3 eV can differ, since a flatter band nearby can outweigh that state.", "The rest of the states lies in shells that aren't named, such as most elements' outer s, or in no orbital, as between the atoms. Most metals' empty p shells aren't projected on, so their neighbours' counts and shares take in part of that weight.", "The empty d shell of Ba is projected on for the shares, and not for the counts.", "The d shell of Ba is wide enough to take in part of the neighbours' states, so its weight in the filled states can be too high.", "These states are calculated without spin–orbit coupling, which would split Ba 5p and Hf 5d.", "The remaining notes are on the crystal's structure and ground state.", "r²SCAN+U can choose the wrong magnetic order, or give one to a crystal that really has none.", "A U can give moments to a compound with one d electron that really has none, as it does the metal SrVO₃, and VO₂, whose ions really pair.", "With a U, an order of the d orbitals can distort a crystal far more than it really does."], "caution": "The crystal's structure or ground state is in some doubt; see the notes after the results.", "values": {"filled_shells": {"Ba 5p": {"electrons_per_atom": 5.9, "centre_eV": -11.48, "lower_mark_eV": -11.8, "upper_mark_eV": -10.0}, "Hf 5d": {"electrons_per_atom": 1.8, "centre_eV": -3.98, "lower_mark_eV": -6.5, "upper_mark_eV": -2.6}, "V 3d": {"electrons_per_atom": 2.9, "centre_eV": -3.33, "lower_mark_eV": -5.2, "upper_mark_eV": -0.1}, "O 2p": {"electrons_per_atom": 5.1, "centre_eV": -3.0, "lower_mark_eV": -4.9, "upper_mark_eV": -1.6}}, "shares_within_0.3_eV_of_the_valence_band_top_percent": {"V 3d": 62, "O 2p": 31, "Hf 5d": 3, "Ba 5d": 3, "the rest": 2}, "shares_within_0.3_eV_of_the_conduction_band_bottom_percent": {"V 3d": 75, "O 2p": 15, "Hf 5d": 6, "Ba 5d": 3, "the rest": 2}, "shares_of_the_highest_filled_state_percent": {"V 3d": 58, "O 2p": 36, "Hf 5d": 2, "Ba 5d": 2, "the rest": 2}, "shares_of_the_lowest_empty_state_percent": {"V 3d": 73, "Hf 5d": 11, "O 2p": 11, "Ba 5d": 3, "the rest": 1}}, "structure": {"cell": {"a": 9.992, "b": 5.828, "c": 7.106, "beta": 90.89}, "sites": [["Ba", "2a", 0, 0, 0], ["Ba", "4i", 0.3341, 0, 0.3368], ["Hf", "4i", 0.334, 0, 0.8273], ["V", "2c", 0, 0, 0.5], ["O", "2b", 0, 0.5, 0], ["O", "4e", 0.25, 0.25, 0], ["O", "4i", 0.1534, 0, 0.6578], ["O", "8j", 0.0846, 0.2452, 0.3398]], "relaxed_in": "r²SCAN+U (U = 1 eV on V)", "starting_structure": "a calculated one from the Alexandria database"}, "ground_state": {"method": "r²SCAN+U", "program": "our DFT code", "energy_above_hull_meV_per_atom": 33, "magnetic_order": "antiferromagnetic"}, "notes_on_the_results": {"notes": ["The highest energy at which Ba 5p holds most of the states is −11.19 eV, and the next band begins 0.05 eV above that.", "The remaining notes are on the crystal's structure and ground state.", "The crystal's relaxation began in space group P-3m1 with 15 atoms in the primitive cell, and didn't keep that symmetry.", "The lowest calculated mixture of competing phases rests on the fitted energy of V, with which that metal's compounds are usually off by 0.1 eV for each of its atoms, and seldom by over 0.3. Alloys and other metal-rich compounds of V are left out in r²SCAN+U, and one of them might lower the mixture.", "The electrons with a U may settle in several states, and this is the lowest that a search found in this cell."]}, "run_times": {"this_property": ["Our DFT code, r²SCAN+U single point with density of states, 2 runs (30 atoms, 60 k-points, 480-point k-mesh for the density of states, spin-polarised): 5.5 to 6.8 min each on 16 vCPUs (AMD EPYC).", "Of these, the runs added for the analysis of the shells (methods run: r²SCAN+U) used 88 vCPU-minutes.", "Of these, the runs added for the analysis of the band edges (methods run: r²SCAN+U) used 1.8 vCPU-hours.", "A calculation may also rest on runs that weren't added for it."]}}